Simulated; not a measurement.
{"formula": "Mg2HfTiN4", "space_group": "P2/m", "property": "electronic permittivity and Born charges", "method": {"name": "HSE06 perturbation theory, with the ions held, on the structure from r²SCAN", "program": "dft", "known_error": "In our tests of HSE06 on 19 crystals without moments, the electronic permittivity was typically 2% from the measured one, and at worst 35% too low."}, "notes": ["The indices and the reflectance, at normal incidence, hold well below the gap and above the vibrations, and the polarisability is by Clausius and Mossotti's relation. A single permittivity is a mean over directions, and the single index and the reflectance follow from the mean electronic permittivity. The principal indices are listed lowest first, and the birefringence is their spread.", "Tensors have x along a and y in the plane of a and b, and a Born tensor is that of the atom at its site's listed position, with a row for each direction of the field. An element's sites are numbered in the structure's order.", "The values leave out spin–orbit coupling."], "caution": "Some of these results are doubtful; see the notes after them.", "structure": {"cell": {"a": 5.363, "b": 3.103, "c": 5.36, "beta": 109.45}, "sites": [["Mg", "1a", 0, 0, 0], ["Mg", "1e", 0.5, 0.5, 0], ["Hf", "1f", 0, 0.5, 0.5], ["Ti", "1g", 0.5, 0, 0.5], ["N", "2m", 0.2532, 0, 0.7356], ["N", "2n", 0.2639, 0.5, 0.2685]], "relaxed_in": "r²SCAN", "starting_structure": "a calculated one from the Alexandria database"}, "values": {"electronic_permittivity": 7.78, "refractive_index": 2.79, "principal_refractive_indices": [2.454, 2.936, 2.947], "birefringence": 0.493, "reflectance_below_the_gap": 0.223, "electronic_polarisability_Å3_per_formula_unit": 13.9, "electronic_permittivity_tensor": [[8.62, 0, -0.04], [0, 8.69, 0], [-0.04, 0, 6.02]], "born_charges_e": [{"site": "Mg1", "mean": 2.43, "tensor": [[2.23, 0, 0.05], [0, 1.96, 0], [0.03, 0, 3.11]]}, {"site": "Mg2", "mean": 2.15, "tensor": [[1.57, 0, -0.09], [0, 1.86, 0], [-0.03, 0, 3.04]]}, {"site": "Hf", "mean": 5.09, "tensor": [[6.69, 0, 0.4], [0, 5.82, 0], [0.18, 0, 2.76]]}, {"site": "Ti", "mean": 5.45, "tensor": [[6.18, 0, -0.39], [0, 7.05, 0], [-0.23, 0, 3.12]]}, {"site": "N1", "mean": -3.71, "tensor": [[-4.33, 0, 0.2], [0, -3.81, 0], [0.19, 0, -2.99]]}, {"site": "N2", "mean": -3.85, "tensor": [[-4.0, 0, -0.18], [0, -4.53, 0], [-0.16, 0, -3.02]]}]}, "ground_state": {"method": "r²SCAN", "program": "dft", "energy_above_hull_meV_per_atom": 30, "magnetic_order": "none"}, "notes_on_the_results": {"notes": ["Those differ slightly, which adds to the error of any difference between the runs, and can by itself fail a check.", "The field's k-mesh was a little too coarse. So HSE06's response is corrected by two thirds of the change that r²SCAN shows from that mesh to a converged one, since HSE06's electronic permittivity changed by about that share in our tests. Uncorrected, the mean electronic permittivity is 7.60.", "Where the gap without exact exchange is narrow or closed, as it is here, HSE06's electronic permittivity can be far off.", "The structure's stability wasn't tested in HSE06. In r²SCAN a vibration at Γ is imaginary, at 182i cm⁻¹.", "The remaining notes are on the crystal's structure and ground state.", "At its size, the gap in r²SCAN is typically 20 to 40% too narrow, by our tests, and can be under half the real one."]}, "run_times": {"this_property": ["HSE06 single point (8 atoms, 96 k-points): 12 s on 16 vCPUs (AMD EPYC).", "HSE06 DFPT permittivity and Born charges with their ground state (8 atoms, 96 k-points): 9.0 min on 16 vCPUs (AMD EPYC).", "r²SCAN DFPT permittivity and Born charges with their ground state (8 atoms, 96 k-points): 35 s on 16 vCPUs (AMD EPYC).", "r²SCAN DFPT permittivity and Born charges with their ground state (8 atoms, 250 k-points, further k-points of its own for the field's response): 58 s on 16 vCPUs (Intel Xeon).", "Together these used 2.9 vCPU-hours."]}}